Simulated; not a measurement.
{"formula": "CeZnB5O10", "space_group": "P2_1/c", "property": "band gap and magnetic moments under pressure", "method": {"name": "r²SCAN+U (U = 1 eV on Ce), from cells of slightly less and more volume with the shape and atoms relaxed, at 0 K", "program": "dft", "known_error": "In our tests of r²SCAN on nine mostly stiff crystals without moments, the gap's dE/d ln V was on average 1.0 eV from the measured one and its dE/dP 7 meV per GPa, though a soft crystal's error per GPa can be many times that, and those tests say nothing of a magnet's slopes."}, "notes": ["The remaining notes are on the crystal's structure and ground state.", "In our tests on UO₂, CeO₂ and CeF₃, the gap in r²SCAN+U was about 1 to 3 eV too narrow (against the measured gaps in Chen and Kaltsoyannis, J. Phys. Chem. C 126, 11426, 2022; Lukens et al., Chemical Science, 2023; and Itoh et al., Journal of Luminescence, 2009).", "r²SCAN+U can choose the wrong magnetic order, or give one to a crystal that really has none."], "caution": "Some of these results are doubtful; see the notes after them.", "values": {"gap_slope_with_pressure_meV_per_GPa": -3.5, "gap_slope_with_log_volume_eV": 0.55, "least_direct_gap_slope_with_log_volume_eV": 0.49, "log_moment_slope_with_log_volume": 0.05, "hydrostatic_bulk_modulus_GPa": 158}, "structure": {"cell": {"a": 8.764, "b": 7.61, "c": 12.615, "beta": 131.31}, "sites": [["Ce", "4e", 0.0538, 0.1847, 0.2371], ["Zn", "4e", 0.4872, 0.5874, 0.8779], ["B", "4e", 0.095, 0.6728, 0.6097], ["B", "4e", 0.156, 0.5961, 0.0049], ["B", "4e", 0.2694, 0.0337, 0.0522], ["B", "4e", 0.3543, 0.5821, 0.2661], ["B", "4e", 0.4876, 0.1852, 0.9155], ["O", "4e", 0.0292, 0.7219, 0.9895], ["O", "4e", 0.0851, 0.1073, 0.9151], ["O", "4e", 0.118, 0.5411, 0.8882], ["O", "4e", 0.2125, 0.718, 0.2387], ["O", "4e", 0.23, 0.5237, 0.6443], ["O", "4e", 0.3188, 0.6258, 0.5089], ["O", "4e", 0.3203, 0.5374, 0.1365], ["O", "4e", 0.3259, 0.0818, 0.8122], ["O", "4e", 0.4365, 0.1529, 0.4324], ["O", "4e", 0.4413, 0.1536, 0.1281]], "relaxed_in": "r²SCAN+U (U = 1 eV on Ce)", "starting_structure": "a measured one from the Crystallography Open Database"}, "ground_state": {"method": "r²SCAN+U", "program": "dft", "energy_above_hull_meV_per_atom": 0, "band_gap_eV": 1.95, "magnetic_order": "ferromagnetic", "kind_of_order_is_decided_in_this_method": false}, "notes_on_the_results": {"notes": ["With 2% less and more volume (steps of 0.02 in ln V), and the shape and atoms relaxed, in the same magnetic order, the pressure changes by +3.30 and −3.02 GPa, which is a bulk modulus of 158 GPa. Each 1% of volume changes a by 0.44%, b by 0.32% and c by 0.45%, and the angles too.", "The r²SCAN+U gap changes by −11 meV when squeezed and by +11 meV when stretched, so dE/d ln V is 0.55 eV and dE/dP is −3.5 meV per GPa.", "The least direct gap changes by −9 meV when squeezed and by +10 meV when stretched, so its dE/d ln V is 0.49 eV and its dE/dP is −3.1 meV per GPa.", "The integral of the spin density's size, which is 0.06 μB per atom, changes by −0.09% when squeezed and by +0.10% when stretched, so d ln m/d ln V is 0.05. The net moment doesn't change.", "A slope of under 1 eV in the volume is within the method's error, so even its sign is unsure.", "The remaining notes are on the crystal's structure and ground state.", "The magnetic order is undecided, since the lowest states are too close to rank with confidence."]}, "run_times": {"this_property": ["r²SCAN+U relaxation in a fixed cell, 7 runs (68 atoms, 75 k-points, spin-polarised): from 12 min (4 steps) to 41 min (10 steps) on 16 vCPUs, summing to 2.9 h.", "r²SCAN+U single point with band energies, 3 runs (68 atoms, 75 k-points, spin-polarised): from 6.9 min (bands at 49 k-points) to 11 min (bands at 48 k-points) on 16 vCPUs (Intel Xeon), summing to 26 min.", "Together these used 53 vCPU-hours."]}}